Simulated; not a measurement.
{"formula": "KSeH", "space_group": "R3m", "property": "effective masses", "method": {"name": "r²SCAN+rVV10 without spin–orbit coupling or phonons, as the bare bands' conductivity masses, averaged over each edge's carriers at 300 K", "program": "The DFT code and BoltzTraP2 26.3.1", "known_error": "In our tests against HSE06 with spin–orbit coupling, r²SCAN's mean masses were 8% off for the electrons of 12 semiconductors and 13% off for the holes of nine, which were mostly too light."}, "notes": ["A carrier's mass is the harmonic mean over directions.", "The distance to the next band is the least at one k-point, among the states within 0.1 eV of the edge.", "Spin–orbit coupling splits a degenerate valence top, and can make the holes' density-of-states mass lighter.", "The remaining notes are on the crystal's structure and ground state.", "The gap in r²SCAN+rVV10 is typically 20 to 30% too narrow, by our tests."], "values": {"electron_mass_mₑ": 0.35, "electron_masses_by_direction_mₑ": {"in the ab plane": 0.34, "along c": 0.37}, "electron_density_of_states_mass_mₑ": 0.34, "effective_density_of_conduction_states_at_300_K_per_cm3": 5e+18, "conduction_bottom_at": "Γ", "distance_to_the_next_conduction_band_eV": 2.52, "hole_mass_mₑ": 1.5, "hole_masses_by_direction_mₑ": {"in the ab plane": 1.5, "along c": 1.6}, "hole_density_of_states_mass_mₑ": 2.5, "effective_density_of_valence_states_at_300_K_per_cm3": 9.7e+19, "valence_top_at": "Γ", "distance_to_the_next_valence_band_eV": 0.0}, "structure": {"cell": {"a": 5.098, "c": 9.946}, "sites": [["K", "3a", 0, 0, 0], ["H", "3a", 0, 0, 0.3542], ["Se", "3a", 0, 0, 0.5022]], "relaxed_in": "r²SCAN+rVV10", "starting_structure": "a calculated one, made by putting other elements into a structure from the Materials Project or the Crystallography Open Database and relaxing it with the learned potential PET-OMat"}, "ground_state": {"method": "r²SCAN+rVV10", "program": "dft", "energy_above_hull_meV_per_atom": 0, "magnetic_order": "none"}, "notes_on_the_results": {"notes": ["Two bands meet at the valence top, to within 5 meV."]}, "run_times": {"this_property": ["r²SCAN+rVV10 single point with band energies, 6 runs (3 atoms, 5×5×5 k-mesh): from 4 s (bands at 80 k-points) to 6 s (bands at 134 k-points) on 4 vCPUs (AMD EPYC), summing to 28 s.", "BoltzTraP2, band interpolation and Boltzmann transport (3 atoms, 3 bands, 383 irreducible k-points): 28 s on 4 vCPUs (Intel Xeon).", "Together these used 3.7 vCPU-minutes."]}}